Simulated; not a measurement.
{"material": "amorphous Co₈₃P₁₇", "nominal_atomic_percent": {"Co": 83.0, "P": 17.0}, "how_its_cells_were_made": "The learned potential PET-OMat-S 1.0 cooled 4 melts of about 100 atoms (starting temperature 1600 K) at 17 to 18 K/ps, with its pressure corrected to DFT's, to 45% of their starting temperature, and then to 300 K in a few ps. VASP, in r²SCAN at one k-point, with collinear spin from a ferromagnetic start, then relaxed each glass's atoms and volume at 0 K. So fast a quench leaves more disorder than a real glass has, and the composition may really crystallise or unmix.", "cell": "Number 1 of 4. One cell's values scatter about the glass's.", "atoms_in_the_cell": {"Co": 83, "P": 17}, "structure": {"method": "A learned potential's quench, relaxed in r²SCAN by VASP.", "cubic_cell_side_angstrom": 10.281, "positions_angstrom": {"Co": [[8.99, 9.21, 3.75], [10.16, 7.21, 4.46], [6.01, 1.05, 1.78], [3.28, 0.15, 4.8], [9.58, 1.14, 5.23], [2.78, 3.86, 6.96], [2.17, 1.36, 2.73], [2.34, 5.51, 0.83], [1.85, 8.05, 5.49], [7.6, 8.96, 7.83], [4.46, 2.83, 8.74], [7.67, 5.51, 4.11], [6.19, 4.99, 9.52], [4.94, 8.87, 1.28], [5.5, 1.46, 4.24], [5.17, 2.6, 6.49], [9.92, 9.05, 8.52], [6.52, 7.55, 9.85], [7.06, 7.82, 4.1], [8.66, 0.72, 9.8], [3.61, 8.02, 9.35], [2.06, 6.05, 8.39], [6.17, 4.97, 2.02], [7.82, 0.98, 3.54], [0.69, 3.38, 5.41], [2.97, 8.75, 3.13], [8.88, 0.74, 7.45], [0.2, 6.25, 1.63], [7.15, 4.55, 6.34], [7.22, 3.14, 0.51], [4.65, 6.43, 0.66], [5.0, 4.77, 7.19], [1.96, 3.78, 9.41], [4.83, 6.99, 3.13], [5.82, 3.86, 4.55], [8.62, 7.06, 2.58], [10.22, 2.38, 3.14], [3.55, 9.21, 7.08], [0.71, 2.05, 7.7], [0.43, 3.94, 1.17], [0.1, 5.53, 9.7], [9.43, 3.28, 9.31], [1.55, 5.64, 5.61], [8.13, 5.78, 0.36], [7.36, 9.36, 2.07], [9.6, 8.98, 6.07], [0.61, 8.47, 2.15], [1.89, 10.01, 8.87], [0.9, 9.74, 4.07], [10.22, 4.97, 3.61], [10.27, 6.89, 7.22], [9.01, 3.08, 6.88], [6.36, 0.83, 7.9], [8.55, 4.29, 2.16], [3.34, 2.7, 4.93], [1.03, 1.56, 0.3], [4.33, 2.95, 2.73], [1.19, 7.71, 10.04], [5.77, 6.22, 5.34], [7.25, 1.92, 5.87], [0.53, 4.48, 7.56], [5.46, 9.42, 3.74], [2.53, 9.77, 0.91], [3.75, 1.6, 0.7], [2.05, 4.0, 3.36], [2.02, 6.51, 3.33], [4.38, 3.98, 0.56], [8.88, 8.35, 0.51], [4.29, 0.1, 9.18], [9.6, 0.31, 1.94], [7.49, 9.89, 5.52], [6.67, 9.88, 10.08], [1.23, 10.22, 6.54], [8.05, 7.16, 6.09], [5.74, 8.47, 6.16], [3.76, 6.74, 6.84], [7.06, 3.07, 8.28], [3.18, 1.32, 7.01], [8.47, 3.3, 4.46], [3.72, 5.16, 4.84], [6.47, 6.57, 7.65], [9.4, 5.23, 5.76], [8.51, 5.22, 8.16]], "P": [[3.92, 5.27, 9.08], [2.39, 3.13, 1.36], [5.85, 1.66, 9.96], [6.55, 7.19, 1.73], [6.75, 2.91, 2.78], [0.32, 9.74, 0.2], [2.59, 1.74, 9.02], [1.5, 1.46, 4.87], [9.23, 2.31, 1.07], [8.6, 7.28, 8.86], [1.71, 8.16, 7.74], [5.46, 8.73, 8.32], [3.91, 5.13, 2.51], [2.83, 7.6, 1.27], [4.08, 0.41, 2.57], [3.99, 7.89, 4.94], [5.12, 0.35, 6.07]]}}, "density": {"method": "The volume that VASP's r²SCAN gave after the learned potential's quench.", "known_error": "Against 31 measured amorphous metals it was 3% high on average, and its root-mean-square error in a change was 9%.", "g_per_cm3": 8.28}}